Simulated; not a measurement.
{"subject": "A step of wet etching: the Si–Si bond of SiH–Si at a corner of a ten-atom cage cut from silicon and capped with H, as on a (111) face, attacked in water by H₂O₂, as an oxidant, with 3 further water molecules", "context": "The cluster is a free molecule that stands for one site of silicon, with no lattice to hold it. The etchant is met in peroxide baths. Clusters and etchants are crossed systematically, so this needn't be a workable etch, and one step's rate isn't a film's etch rate.", "cluster_smiles": "[SiH2]1[SiH]2[SiH2][SiH]3[SiH2][SiH]1[SiH2][SiH:1]([SiH2]2)[SiH2:2]3", "etchant_smiles": "[OH:3][OH:4]", "numbered_atoms": "1 is the centre, 2 leaves it, and 3 or an atom like it attacks, and parts from 4. Protons on N, O, S and halogens are free to move, so the names are of the starting forms.", "total_charge": 0, "method": {"search": "A learned potential (OrbMol-v2), with a correction for the solvent that we fitted to DFT, searched at random for the complexes, intermediates and saddles, with protons passing directly or by way of the other molecules. It kept only paths on which the named etchant breaks the named bond, though a water may bind the centre too, and which leave the cluster's other bonds whole. So an attack by another of the molecules, on another bond or on a capping group may be faster. Most of that search ran on a quicker network that we taught to copy the potential, which then refined the lowest. All structures are closed shells, so no path by way of radicals, or of the solid's own electrons and holes, was searched.", "structures_and_vibrations": "B3LYP-D4 in PySCF, in a C-PCM continuum of water with SMD's radii (but at least 2 Å for metals), then converged the lowest candidates, followed each saddle downhill to both its ends by relaxations in short steps, and gave the vibrations, by differences of its forces. Its basis is def2-SVP on H to F, and def2-TZVP on heavier atoms without the main groups' f functions, with diffuse functions on N, chalcogens and halogens. Every structure, vibration and energy here is from DFT or beyond. ", "energies": "Final energies are single points by PySCF, in the def2-TZVPD basis with density fitting, in SMD's continuum of water at 25 °C, with SMD18's radii for Br and I and at least 2 Å for each metal. Elements past Kr have def2's scalar-relativistic core potentials, and there is no other relativity, no spin–orbit coupling and no counterpoise correction. The second continuum is C-PCM, with 1.2 times the van der Waals radii (1.32 Å for H, and at least 2.4 Å for metals) and no surface tensions. The values in a vacuum are on the same structures. There most ions with two or more negative charges don't bind their last electrons, which only the basis holds in. CCSD(T) is a composite estimate of its basis limit in a vacuum, with ωB97M-V's solvation energy added: Hartree–Fock in quadruple zeta, MP2's correlation extrapolated from triple and quadruple zeta (both by PySCF), and Psi4's DLPNO-CCSD(T) less its local MP2 in triple zeta, with its normal cut-offs, but for a tight one on pairs and looser ones on triples. The bases are jun-cc-pV(n+d)Z for H, B to F and Al to Cl, cc-pwCVnZ for the d block, and aug-cc-pwCVnZ less its highest diffuse shell for the heavier p block, with core potentials from Cu on. The d block's outer cores and the heavier p block's d shells are correlated, and other cores are frozen. On 14 small reactions of ours, the local approximation was 0.014 eV (0.6% of their mean size) from canonical CCSD(T) on average, and at most 0.04 eV (3%), and bound every complex a little too weakly.", "charges_and_bond_orders": "Charges, Wiberg's bond orders (both in intrinsic atomic orbitals) and frontier levels are ωB97M-V's in SMD. Atoms are numbered by their lines in that point's own structure, and angles are in degrees.", "free_energies": "A free energy adds to each method's energy the zero-point and thermal terms of a rigid rotor and harmonic oscillator, with Grimme's free-rotor entropy for soft modes, at 1 mol/L. Each state is the lowest arrangement that was found for it, with no symmetry number or entropy of conformers, so values are for one bond. Changes of conformer and of hydrogen bonds, the moves of protons away from an intermediate's centre or within the reactants' and products' complexes, and a metal's uptake of water are all taken to be fast.", "barriers_and_rates": "The barrier is the largest rise in free energy along the path, from the separate reactants, their complex, or any intermediate that is reached before that rise's top. B3LYP-D4, with estimated thermal terms, judges which minima off the path are so reached. But where such a minimum seemed deep enough to raise the barrier, and its way in lay within about 30 kJ/mol of that top, ωB97M-V at 25 °C settles it for all methods. Every method's barrier is along the path that is lowest by ωB97M-V, which needn't be its own lowest. Rates are Eyring's, with no tunnelling or recrossing. The continuum is that of pure water at 25 °C at every temperature, which is a rough stand-in for a hot or concentrated bath, and its own entropy is counted in the energy. Bringing molecules together costs a gas's entropy here, so a barrier from the separate reactants probably grows too fast with temperature, by roughly 15 kJ/mol in 100 K, and these rates give no reliable activation energy."}, "known_errors": "These calculations missed their check against measurements, in every method. On 31 measured rates of molecules in water, ωB97M-V's barriers are 13 kJ/mol (17%) off on average, which is over a hundredfold in rate. It orders 49 of 53 clearly different pairs of molecules' rates rightly, but its differences are about as far off as the measured ones are large. Against 19 etch rates of Si, Ge and their compounds, each taken as one site's barrier, it's 27 kJ/mol (30%) off, and orders only 16 of 21 clear pairs rightly, so it doesn't predict selectivities. Its 22 activation energies are 30 kJ/mol (51%) too low on average. No molecule tested an oxidation, fluoride's attack on Si, or any bond of Si or Ge but Si–O, and nothing tested HfO₂, ZrO₂, a low-k film or any III–V compound but AlN. For Si–Si and Si–H bonds, ωB97M-V's barriers are 4 kJ/mol (5%) off on average against five etch rates of silicon, in baths with no oxidant. In our oxidations by peroxides, ωB97M-V is on average 14 kJ/mol (about 12% of the barrier) above CCSD(T) at 100 highest saddles whose O–O is over 1.7 Å, by up to 49, but on average level with it at 292 shorter ones. So a barrier with a long O–O is probably too high, and its choice between two mechanisms with unlike O–O lengths is unreliable. The products' complex is the lowest oxidised form that was found, which may lie further steps beyond the last saddle. In our own tests, three new searches in place of the one, with an earlier and less thorough way of following them up, moved 102 barriers by 4 kJ/mol (6%) on average, 13 of them by over 10, and by at most 26. Converging and vibrating the structures again in a triple-zeta basis on every atom moved 21 smaller cases' barriers by 1.2 kJ/mol (1.4%) on average, and by at most 4. The forces leave out the grid's response. Adding it, on a finer grid, moved 34 structures' free energies by 0.3 kJ/mol on average (0.4% of a typical barrier), and by at most 3.", "separate_reactants": {"about": "The zero of every level is the cluster alone at 1 mol/L, and the etchant together with its waters at 1 mol/L, each in the continuum.", "cluster": {"centre": "Si8", "centre's_charge": 0.03, "centre's_neighbours": [{"atoms": "Si8–Si10", "group": "SiH₂(Si), which leaves", "length_ang": 2.347, "bond_order": 0.99, "charge": 0.24}, {"atoms": "Si8–Si7", "group": "SiH₂(Si)", "length_ang": 2.347, "bond_order": 0.99, "charge": 0.24, "angle_from_the_leaving_atom": 109}, {"atoms": "Si8–Si9", "group": "SiH₂(Si)", "length_ang": 2.347, "bond_order": 0.99, "charge": 0.24, "angle_from_the_leaving_atom": 109}, {"atoms": "Si8–H22", "group": "H", "length_ang": 1.492, "bond_order": 0.96, "charge": -0.08, "angle_from_the_leaving_atom": 110}], "highest_filled_eV": -9.508, "lowest_empty_eV": 0.382}, "etchant_with_its_waters": {"molecules": "H₂O₂ + 3 H₂O", "highest_filled_eV": -10.452}}, "mechanism": "oxidation in one step", "lowest_path_found": [{"point": "the reactants' complex", "molecules": "Si₁₀H₁₆ + H₂O₂ + 3 H₂O", "free_energy_at_25_C_kJ_per_mol": {"ωB97M-V": 29.7, "PBE0-D3(BJ)": 28.3, "r²SCAN-D4": 30.0, "LC-ωPBE-D3(BJ)": 29.1, "ωB97M-V in C-PCM": 39.4}, "energy_without_thermal_terms_by_ωB97M-V_kJ_per_mol": -23.7, "centre": "Si8", "centre's_charge": 0.03, "centre's_neighbours": [{"atoms": "Si8–Si10", "group": "SiH₂(Si), which leaves", "length_ang": 2.347, "bond_order": 0.99, "charge": 0.24}, {"atoms": "Si8–Si7", "group": "SiH₂(Si)", "length_ang": 2.347, "bond_order": 0.99, "charge": 0.24, "angle_from_the_leaving_atom": 111}, {"atoms": "Si8–Si9", "group": "SiH₂(Si)", "length_ang": 2.349, "bond_order": 0.99, "charge": 0.24, "angle_from_the_leaving_atom": 108}, {"atoms": "Si8–H27", "group": "H", "length_ang": 1.492, "bond_order": 0.96, "charge": -0.08, "angle_from_the_leaving_atom": 110}]}, {"point": "saddle 1", "what": "Between the two ends of its descents, Si8–O11 forms, Si10–O11 forms, Si8–Si10 breaks and O11–O12 breaks.", "unstable_mode_per_cm": "328i", "that_mode_mostly_changes": ["O11–O12", "Si8–O11", "Si10–O11"], "free_energy_at_25_C_kJ_per_mol": {"ωB97M-V": 120.9, "PBE0-D3(BJ)": 118.7, "r²SCAN-D4": 95.1, "LC-ωPBE-D3(BJ)": 139.3, "ωB97M-V in C-PCM": 130.4}, "energy_without_thermal_terms_by_ωB97M-V_kJ_per_mol": 65.8, "centre": "Si8", "centre's_charge": 0.01, "centre's_neighbours": [{"atoms": "Si8–Si10", "group": "SiH₂(O)(Si), which leaves", "length_ang": 2.424, "bond_order": 0.8, "charge": 0.47}, {"atoms": "Si8–Si7", "group": "SiH₂(Si)", "length_ang": 2.341, "bond_order": 0.99, "charge": 0.24, "angle_from_the_leaving_atom": 116}, {"atoms": "Si8–Si9", "group": "SiH₂(Si)", "length_ang": 2.35, "bond_order": 0.97, "charge": 0.23, "angle_from_the_leaving_atom": 104}, {"atoms": "Si8–O11", "group": "O(O)(Si)", "length_ang": 2.623, "bond_order": 0.11, "charge": -0.53, "hydrogen_bonds_accepted": 1, "angle_from_the_leaving_atom": 44}, {"atoms": "Si8–H27", "group": "H", "length_ang": 1.495, "bond_order": 0.95, "charge": -0.09, "angle_from_the_leaving_atom": 112}], "other_changing_bonds": [{"atoms": "Si10–O11", "length_ang": 1.892, "bond_order": 0.38}, {"atoms": "O11–O12", "length_ang": 1.564, "bond_order": 0.84}]}, {"point": "the products' complex", "molecules": "Si₁₀H₁₆O + 4 H₂O", "free_energy_at_25_C_kJ_per_mol": {"ωB97M-V": -438.7, "PBE0-D3(BJ)": -416.5, "r²SCAN-D4": -428.4, "LC-ωPBE-D3(BJ)": -428.6, "ωB97M-V in C-PCM": -437.2}, "energy_without_thermal_terms_by_ωB97M-V_kJ_per_mol": -496.0, "centre": "Si8", "centre's_charge": 0.67, "centre's_neighbours": [{"atoms": "Si8–Si10", "group": "SiH₂(O)(Si), which leaves", "length_ang": 3.162, "bond_order": 0, "charge": 0.86}, {"atoms": "Si8–Si7", "group": "SiH₂(Si)", "length_ang": 2.357, "bond_order": 0.96, "charge": 0.19}, {"atoms": "Si8–Si9", "group": "SiH₂(Si)", "length_ang": 2.347, "bond_order": 0.96, "charge": 0.2}, {"atoms": "Si8–O11", "group": "O(Si)", "length_ang": 1.67, "bond_order": 0.7, "charge": -0.99, "hydrogen_bonds_accepted": 1}, {"atoms": "Si8–H27", "group": "H", "length_ang": 1.488, "bond_order": 0.92, "charge": -0.13}], "imaginary_modes_counted_as_real_per_cm": ["16i"]}], "barrier": {"at_25_C_kJ_per_mol": {"ωB97M-V": 120.9, "PBE0-D3(BJ)": 118.7, "r²SCAN-D4": 95.1, "LC-ωPBE-D3(BJ)": 139.3, "ωB97M-V in C-PCM": 130.4}, "range_over_the_methods_kJ_per_mol": 44.2, "that_range_as_percent_of_ωB97M-V's_barrier": 37, "by_ωB97M-V_it_runs": "from the separate reactants to saddle 1", "its_parts_by_ωB97M-V_kJ_per_mol": {"energy_in_a_vacuum": 43.1, "the_continuum": 22.8, "zero_point_energy": -0.6, "thermal_enthalpy": -0.2, "minus_T_times_entropy": 55.9}, "the_same_rise_by_the_structures'_B3LYP-D4_kJ_per_mol": 131.8}, "rates": [{"celsius": 25, "barrier_by_ωB97M-V_kJ_per_mol": 120.9, "log10_of_the_rate_per_second_with_1_mol_per_L_of_etchant": {"ωB97M-V": -8.4, "PBE0-D3(BJ)": -8.0, "r²SCAN-D4": -3.9, "LC-ωPBE-D3(BJ)": -11.6, "ωB97M-V in C-PCM": -10.1}, "log10_of_the_dilute_rate_constant_from_the_separate_reactants_by_ωB97M-V_L_per_mol_s": -8.4}, {"celsius": 80, "barrier_by_ωB97M-V_kJ_per_mol": 131.9, "log10_of_the_rate_per_second_with_1_mol_per_L_of_etchant": {"ωB97M-V": -6.6, "PBE0-D3(BJ)": -6.3, "r²SCAN-D4": -2.8, "LC-ωPBE-D3(BJ)": -9.4, "ωB97M-V in C-PCM": -8.0}}], "net_reaction": {"about": "That bond's reaction with the neutral reagent, between separate molecules in the continuum with no explicit water, each at 1 mol/L but for water, which is pure. The path's own products may differ from these, as by taking up water. Against eight measured equilibria, ωB97M-V's net reactions are 28 kJ/mol (109%) too favourable for the four in which HF replaces a borate's OH, and 6 (47%) off on average for the rest.", "smiles": "OO + [SiH2]1[SiH]2[SiH2][SiH]3[SiH2][SiH]1[SiH2][SiH]([SiH2]2)[SiH2]3 >> O + O1[SiH2][SiH]2[SiH2][SiH]3[SiH2][SiH]1[SiH2][SiH]([SiH2]2)[SiH2]3", "free_energy_at_25_C_kJ_per_mol": {"ωB97M-V": -463.4, "PBE0-D3(BJ)": -438.4, "r²SCAN-D4": -453.0, "LC-ωPBE-D3(BJ)": -452.1, "CCSD(T)": -468.3, "ωB97M-V in C-PCM": -465.5}, "energy_without_thermal_terms_by_ωB97M-V_kJ_per_mol": -477.6}, "other_saddles_or_held_points": {"about": "These are the structures' own B3LYP-D4 energies, with no thermal terms, above the reactants' complex. None is on the paths above.", "list": [{"between": ["the reactants' complex", "an intermediate with the bond whole"], "is_a_saddle": true, "energy_kJ_per_mol": 76.9, "changing_bonds_ang": ["Si–O 2.01", "O–H 1.56", "O–H 1.02", "O–H 1.27", "O–H 1.16"]}, {"between": ["the reactants' complex", "an adduct"], "is_a_saddle": true, "energy_kJ_per_mol": 79.0, "changing_bonds_ang": ["Si–O 2.07", "O–H 1.56", "O–H 1.16", "O–H 1.26", "O–H 1.03"]}, {"between": ["the products' complex", "an intermediate with the bond whole"], "is_a_saddle": true, "energy_kJ_per_mol": 91.7, "changing_bonds_ang": ["Si–Si 2.47", "Si–O 2.55", "Si–O 1.81", "O–O 1.61", "O–H 1.43", "O–H 1.06"]}, {"between": ["the products' complex", "an adduct"], "is_a_saddle": true, "energy_kJ_per_mol": 98.0, "changing_bonds_ang": ["Si–Si 2.42", "Si–O 1.85", "Si–O 2.65", "O–O 1.59"]}]}, "starts_in_the_search": 8598, "series": ["A bond at a corner of a ten-atom cage cut from silicon and capped with H, as on a (111) face, in which what changes is the centre's groups", "Si–Si bonds of a centre with H in cages cut from silicon, in which what changes is the site", "MH–M′ in a ten-atom cage, as on a (111) face, in which what changes is the elements", "SiH–Si at a corner of a ten-atom cage cut from silicon and capped with H, as on a (111) face with each etchant"], "structures_ang": {"the separate cluster": ["Si 2.608 -0.470 -0.555", "Si 1.339 -1.629 1.045", "Si -0.480 -2.666 -0.016", "Si -1.821 -1.046 -1.058", "Si -0.543 0.114 -2.649", "Si 1.279 1.159 -1.601", "Si 0.479 2.664 0.014", "Si -0.793 1.516 1.619", "Si 0.545 -0.113 2.651", "Si -2.605 0.468 0.556", "H 3.126 -1.426 -1.574", "H 3.776 0.179 0.103", "H 2.189 -2.660 1.708", "H -1.287 -3.418 0.986", "H 0.016 -3.638 -1.030", "H -2.979 -1.706 -1.727", "H -0.052 -0.833 -3.688", "H -1.392 1.138 -3.322", "H 2.089 1.896 -2.615", "H -0.364 3.701 -0.643", "H 1.624 3.352 0.674", "H -1.299 2.478 2.642", "H -0.253 -0.840 3.678", "H 1.694 0.539 3.339", "H -3.433 -0.253 1.562", "H -3.466 1.494 -0.097"], "the reactants' complex": ["Si 3.588 -0.081 -2.189", "Si 1.796 -0.203 -3.700", "Si 0.535 -2.129 -3.241", "Si -0.305 -2.026 -1.051", "Si 1.495 -1.894 0.448", "Si 2.765 0.030 0.007", "Si 1.427 1.947 0.214", "Si -0.393 1.811 -1.261", "Si 0.441 1.700 -3.454", "Si -1.662 -0.121 -0.859", "O -1.696 2.242 2.580", "O -2.769 2.188 3.544", "O -4.120 0.026 2.684", "O -0.162 0.225 3.638", "O -2.054 -1.734 3.049", "H 4.413 1.125 -2.478", "H 4.460 -1.278 -2.344", "H 2.320 -0.268 -5.096", "H -0.594 -2.237 -4.208", "H 1.389 -3.339 -3.402", "H -1.111 -3.248 -0.763", "H 2.354 -3.103 0.304", "H 0.993 -1.859 1.850", "H 3.905 0.107 0.967", "H 2.239 3.151 -0.119", "H 0.956 2.091 1.617", "H -1.254 3.021 -1.115", "H -0.689 1.640 -4.423", "H 1.237 2.922 -3.758", "H -2.758 -0.199 -1.866", "H -2.285 -0.066 0.487", "H -3.410 -0.662 2.758", "H -1.327 -1.099 3.246", "H -4.288 0.105 1.732", "H -3.319 1.421 3.215", "H -1.059 1.570 2.932", "H 0.707 0.075 3.231", "H 0.019 0.327 4.587", "H -1.781 -2.180 2.233"], "saddle 1": ["Si 0.145 3.684 -1.572", "Si 1.740 2.294 -2.592", "Si 3.323 1.681 -0.971", "Si 2.265 0.458 0.727", "Si 0.674 1.871 1.715", "Si -0.951 2.512 0.144", "Si -2.074 0.705 -0.854", "Si -0.484 -0.755 -1.761", "Si 0.640 0.410 -3.464", "Si 1.281 -1.445 -0.250", "O -0.313 -1.430 0.768", "O -0.169 -1.740 2.294", "O -2.261 -3.417 0.328", "O -0.662 -4.227 2.349", "O -2.262 -0.562 3.158", "H -0.845 4.148 -2.586", "H 0.816 4.895 -1.019", "H 2.406 3.040 -3.701", "H 3.962 2.921 -0.442", "H 4.403 0.870 -1.604", "H 3.292 0.105 1.756", "H 1.330 3.119 2.206", "H 0.029 1.238 2.897", "H -1.939 3.426 0.793", "H -2.972 1.275 -1.903", "H -2.951 0.023 0.138", "H -1.175 -1.926 -2.384", "H 1.622 -0.477 -4.149", "H -0.329 0.873 -4.500", "H 1.651 -2.758 0.369", "H 2.275 -1.566 -1.426", "H -1.135 -4.498 3.152", "H -2.019 0.298 3.538", "H -1.627 -2.664 0.337", "H -2.171 -3.813 -0.552", "H -1.344 -4.195 1.630", "H -0.344 -2.766 2.371", "H -1.004 -1.260 2.668", "H -2.820 -0.345 2.392"], "the products' complex": ["Si 3.519 1.480 0.486", "Si 1.279 2.066 0.098", "Si 0.672 1.599 -2.124", "Si 1.241 -0.572 -2.824", "Si 3.461 -1.096 -2.276", "Si 3.826 -0.801 0.022", "Si 2.372 -2.110 1.324", "Si 0.124 -1.410 1.221", "Si -0.028 0.891 1.652", "Si -0.193 -2.147 -1.838", "O -0.553 -1.698 -0.278", "O -3.340 -1.016 -0.068", "O -3.829 -0.459 2.567", "O -4.161 2.202 1.923", "O -3.492 1.668 -0.699", "H 3.867 1.773 1.904", "H 4.424 2.279 -0.386", "H 1.102 3.531 0.320", "H 1.372 2.572 -3.009", "H -0.793 1.807 -2.295", "H 1.063 -0.670 -4.303", "H 4.394 -0.208 -3.024", "H 3.742 -2.503 -2.676", "H 5.228 -1.197 0.345", "H 2.489 -3.544 0.938", "H 2.773 -1.980 2.753", "H -0.674 -2.190 2.206", "H 0.508 1.147 3.019", "H -1.440 1.345 1.606", "H -1.486 -2.222 -2.561", "H 0.427 -3.498 -1.817", "H -2.413 -1.296 -0.183", "H -5.095 2.429 2.043", "H -3.358 -0.076 -0.375", "H -3.019 -0.611 3.078", "H -3.606 -0.743 1.642", "H -4.076 1.270 2.246", "H -3.717 1.960 0.219", "H -2.609 2.029 -0.872"]}, "run_times": ["search by a learned potential (OrbMol-v2) plus a model of solvation (39 atoms): 852 s on 32 vCPUs (AMD EPYC).", "convergence of saddles, with the descents to their ends, by B3LYP-D4 in C-PCM water, in PySCF, 5 runs (39 atoms): 1,838 to 3,726 s each on 16 vCPUs (AMD EPYC).", "relaxation of the lowest candidates by B3LYP-D4 in C-PCM water, in PySCF, 4 runs (26 to 39 atoms): 52 to 1,447 s each on 16 vCPUs (AMD EPYC, Intel Xeon).", "vibrations by B3LYP-D4 in C-PCM water, in PySCF, 8 runs (26 to 39 atoms): 543 to 1,650 s each on 32 vCPUs (AMD EPYC, Intel Xeon).", "search by a learned potential (OrbMol-v2) plus a model of solvation, 3 runs (13 to 27 atoms): 37 to 319 s each on 16 vCPUs (AMD EPYC, Intel Xeon).", "relaxation of the lowest candidates by B3LYP-D4 in C-PCM water, in PySCF, 3 runs (3 to 13 atoms): 17 to 130 s each on 4 vCPUs (AMD EPYC).", "vibrations by B3LYP-D4 in C-PCM water, in PySCF, 3 runs (3 to 13 atoms): 7 to 184 s each on 4 vCPUs (AMD EPYC, Intel Xeon).", "search by a learned potential (OrbMol-v2) plus a model of solvation, 2 runs (3 to 4 atoms): 10 to 60 s each on 4 vCPUs (AMD EPYC).", "def2-TZVPD single points in PySCF, in four functionals in SMD water, and in ωB97M-V also in C-PCM and a vacuum, 3 runs (39 atoms): 778 to 1,174 s each on 16 vCPUs (AMD EPYC, Intel Xeon).", "def2-TZVPD single points in PySCF, in four functionals in SMD water, and in ωB97M-V also in C-PCM and a vacuum, 4 runs (3 to 26 atoms): 18 to 874 s each on 4 vCPUs (AMD EPYC, Intel Xeon).", "def2-TZVPD single points in PySCF, in four functionals in SMD water, and in ωB97M-V also in C-PCM and a vacuum (27 atoms): 681 s on 8 vCPUs (Intel Xeon)."]}